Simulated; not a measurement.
{"formula": "AgInO2", "space_group": "R-3m", "property": "an insulator's optical gap, which is its quasiparticle gap less the exciton's binding", "method": {"name": "G₀W₀ with the Wannier–Mott model, starting from the crystal as relaxed in r²SCAN", "program": "dft", "as_run": ["Optical gap by G₀W₀, with the Wannier–Mott model in place of the Bethe–Salpeter equation, in the DFT code, from r²SCAN's states on its structure from r²SCAN. Spin–orbit coupling, phonons and the ions' screening are left out."], "by_quantity": ["optical gap: G₀W₀ and the Wannier–Mott model, for the lowest exciton, which may be dark or indirect; estimated for the indirect exciton, with the direct one at 2.61 eV, and with the binding by the Wannier–Mott model"], "in_general": "The lowest singlet exciton's binding energy is taken off G₀W₀'s gap from r²SCAN. Spin–orbit coupling, phonons and the ions' screening are left out. The result missed 45 measured optical gaps above 3 eV by 0.4 eV on average, against HSE06's 0.8. It averaged 0.3 eV too low above 5 eV. Those tests extrapolated the basis, where this calculation takes the DFT code's correction for it, and their errors needn't hold where compact d or f levels form a band edge. The DFT code calculates the quasiparticle levels and solves the equation. Our own scripts extrapolate both in k-points, apply the DFT code's correction for the incomplete basis, subtract the binding from the gap, and use the Wannier–Mott formula for an exciton that is too wide.", "caveats": ["No parameter was fitted to measurement, but r²SCAN is G₀W₀'s usual start here because it came nearest to measured gaps in tests, which may have included this crystal."]}, "notes": ["Optical gap by G₀W₀, with the Wannier–Mott model in place of the Bethe–Salpeter equation, in the DFT code, from r²SCAN's states on its structure from r²SCAN. Spin–orbit coupling, phonons and the ions' screening are left out."], "caution": "Some of these results are doubtful; see the notes after them.", "values": {"optical_gap_by_G₀W₀_and_the_Wannier–Mott_model_in_eV": "1.85 (estimated for the indirect exciton, with the direct one at 2.61 eV, and with the binding by the Wannier–Mott model)", "energy_of_the_lowest_direct_exciton_by_G₀W₀_and_the_Wannier–Mott_model_in_eV": 2.61, "excess_of_the_least_direct_gap_over_the_band_gap_by_G₀W₀_before_the_exciton_in_eV": 0.76, "binding_energy_of_the_exciton_that_the_optical_gap_counts_in_eV": "0.14 (by the Wannier–Mott model)", "band_gap_by_G₀W₀_before_the_exciton_in_eV": 1.99, "is_found_to_have_a_dark_or_weak_lowest_exciton_with_no_bright_line_within_0.4_eV_(counted_as_no_if_its_brightness_isn't_calculated)": false}, "structure": {"cell": {"a": 3.284, "c": 18.951}, "sites": [["Ag", "3a", 0, 0, 0], ["In", "3b", 0, 0, 0.5], ["O", "6c", 0, 0, 0.11]], "relaxed_in": "r²SCAN", "starting_structure": "a measured one from the Crystallography Open Database"}, "notes_on_the_results": {"notes": ["Band gap by G₀W₀: 1.99 eV, indirect, from a point near k = (0.21, 0.4, 1) to Γ. The least direct gap is 2.75 eV, at Γ. Here k is in the reciprocal axes of the conventional cell.", "The exciton is too wide for the equation's k-meshes, so its binding there isn't settled. The Wannier–Mott model stands in, with r²SCAN's masses and an electronic permittivity of 5.08 by perturbation theory. It gives a binding energy of 0.14 eV. The exciton's brightness isn't calculated.", "Optical gap: 1.85 eV, with a numerical error of about 0.26 eV. That error's share from the basis isn't measured for this crystal, but is taken as 40% of G₀W₀'s correction for it, and at least 0.25 eV. The optical gap is an estimate of the indirect exciton's energy. Only the direct exciton is calculated, which lies at 2.61 eV, and the indirect one is taken to be bound as strongly. Light makes an indirect exciton only with a phonon, so absorption begins weakly.", "The compact d levels of Ag converge very slowly with the basis in GW, so where they form a band edge, the gap rests on the DFT code's correction for that basis, and may be off by a few tenths of an eV. Spin–orbit coupling changes r²SCAN's gap by under 0.02 eV, which isn't included."], "on_the_method": {"caveats": ["The exciton is too wide for the equation's k-meshes, so its binding there isn't settled. The Wannier–Mott model stands in, with r²SCAN's masses and an electronic permittivity of 5.08 by perturbation theory. It gives a binding energy of 0.14 eV.", "The optical gap is an estimate of the indirect exciton's energy.", "The compact d levels of Ag converge very slowly with the basis in GW, so where they form a band edge, the gap rests on the DFT code's correction for that basis, and may be off by a few tenths of an eV."], "uncertainty_of_the_calculation": {"optical gap": "0.26 eV"}}}, "run_times": {"this_calculation": ["G₀W₀@r²SCAN quasiparticle energies with their ground state (4 atoms, 196 k-points, 156 bands, 100 eV screening cutoff): 9 s on 4 vCPUs (AMD EPYC).", "G₀W₀@r²SCAN quasiparticle energies with their ground state (4 atoms, 400 k-points, 156 bands, 100 eV screening cutoff): 18 s on 16 vCPUs (AMD EPYC).", "G₀W₀@r²SCAN quasiparticle energies without the basis correction, with their ground state (4 atoms, 400 k-points, 156 bands, 100 eV screening cutoff): 47 s on 4 vCPUs (Intel Xeon).", "G₀W₀@r²SCAN quasiparticle energies with the basis correction, with their ground state (4 atoms, 400 k-points, 113 bands, 100 eV screening cutoff): 2.2 min on 4 vCPUs (Intel Xeon).", "r²SCAN single point with band energies, 4 runs (4 atoms): from 4 s (400 k-points, bands at 69 k-points) to 4 s (400 k-points, bands at 2 k-points) on 4 vCPUs (AMD EPYC), summing to 16 s.", "r²SCAN DFPT permittivity and Born charges with their ground state (4 atoms, 400 k-points, 400-point k-mesh for the field's response in a reduced basis, 2,112-point k-mesh for the sum of the electric susceptibility): 91 s on 4 vCPUs (AMD EPYC).", "BSE@r²SCAN singlet and triplet excitons with their ground state and RPA screening, 4 runs (4 atoms, 4 valence and 1 conduction band, 47 empty bands in the screening, 50 eV screening cutoff): from 17 s (100 k-points) to 3.8 min (864 k-points) on 16 vCPUs, summing to 6.6 min.", "r²SCAN+SOC single point with band energies (4 atoms, 256 k-points, with a search for the band edges over many further k-points): 6 s on 4 vCPUs (AMD EPYC).", "Together these used 2.2 vCPU-hours."]}}